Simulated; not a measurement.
{"formula": "NaPd5As2", "space_group": "Immm", "property": "orbital make-up of the electronic states", "method": {"name": "r²SCAN, with Löwdin's projections of the states", "program": "our DFT code", "known_error": "In our tests on 61 crystals, our DFT code and VASP agreed within 0.05 eV on a centre and 1 point on a share nine times in ten, but another choice of orbitals often changes a share by 10 to 60% of itself, and typically moves a centre by 0.1 eV, or by 0.3 for an early metal's d and 0.7 for a metal's p."}, "notes": ["Our DFT code projects the states on free atoms' orbitals, made orthogonal by Löwdin's method, and our own script averages over energy, so counts and shares are approximate.", "A shell's centre is the mean energy of the middle 80% of its filled states, over all its element's atoms, and its marks are the means around their 10% and 90% points. Its count includes its share of the bonds, so a formally empty shell has one too.", "Energies are from the Fermi level, and states are counted down to −12 eV, or −17 for As 4s and As 4p. A shell may have gaps between its marks, so its centre is a mean and needn't be a level. Weight in a distant band can pull a mark far out, and the centre too.", "Densities of states are of both spins, and are converged to about 5%, except beside narrow peaks and in dips. Those at the Fermi level are averaged over about 0.1 eV, so beside a steep edge they take in its tail.", "The rest of the states lies in shells that aren't named, such as most elements' outer s, or in no orbital, as between the atoms. Most metals' empty p shells aren't projected on, so their neighbours' counts and shares take in part of that weight."], "values": {"filled_shells": {"Pd 4d": {"electrons_per_atom": 9.2, "centre_eV": -3.06, "lower_mark_eV": -5.1, "upper_mark_eV": -1.4}, "As 4s": {"electrons_per_atom": 1.6, "centre_eV": -11.97, "lower_mark_eV": -12.8, "upper_mark_eV": -4.7}, "As 4p": {"electrons_per_atom": 3.5, "centre_eV": -4.56, "lower_mark_eV": -6.3, "upper_mark_eV": -0.8}}, "states_at_the_fermi_level_per_eV_per_atom": 0.43, "mean_states_per_eV_per_atom_in_ranges_from_the_fermi_level": {"−1.5 to 0 eV": 0.53, "−0.3 to 0 eV": 0.44, "0 to 0.3 eV": 0.48, "0 to 1.5 eV": 0.4}, "shares_at_the_fermi_level_percent": {"Pd 4d": 53, "As 4p": 33, "As 4s": 2, "the rest": 12}, "states_at_the_fermi_level_per_eV_per_atom_of_its_element": {"Pd 4d": 0.36, "As 4s": 0.032, "As 4p": 0.57}}, "structure": {"cell": {"a": 3.97, "b": 7.261, "c": 9.609}, "sites": [["Na", "2a", 0, 0, 0], ["Pd", "2d", 0.5, 0, 0.5], ["Pd", "8l", 0, 0.1922, 0.3481], ["As", "4j", 0.5, 0, 0.2481]], "relaxed_in": "r²SCAN", "starting_structure": "a calculated one from the Alexandria database"}, "ground_state": {"method": "r²SCAN", "program": "our DFT code", "energy_above_hull_meV_per_atom": 15, "magnetic_order": "none"}, "notes_on_the_results": {"notes": ["Within 1.5 eV of the Fermi level the density of states, per eV and atom and averaged over about 0.1 eV, is highest (1.18) at the lower end of that range. Within 1.5 eV of the Fermi level it is lowest (0.28) at +0.60 eV."]}, "run_times": {"this_property": ["Our DFT code, r²SCAN single point with density of states (8 atoms, 10×10×10 k-mesh, 19×19×19 k-mesh for the density of states): 59 s on 16 vCPUs (Intel Xeon)."]}}